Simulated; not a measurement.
{"formula": "Ba2Sc2O5", "space_group": "C2/c", "property": "effective masses", "method": {"name": "r²SCAN without spin–orbit coupling or phonons, as the bare bands' conductivity masses, averaged over each edge's carriers at 300 K", "program": "The DFT code and BoltzTraP2 26.3.1", "known_error": "We have no test on bands as narrow as its holes', whose masses depend strongly on the functional, and whose real carriers often hop as small polarons, while in our tests the electrons' masses of 12 semiconductors were 8% off HSE06's."}, "notes": ["A carrier's mass is the harmonic mean over directions.", "The distance to the next band is the least at one k-point, among the states within 0.1 eV of the edge.", "Coordinates of k are in the reciprocal axes of the conventional cell.", "The remaining notes are on the crystal's structure and ground state.", "The gap in r²SCAN is typically 20 to 30% too narrow, by our tests."], "caution": "The crystal's structure or ground state is in some doubt; see the notes after the results.", "structure": {"cell": {"a": 9.441, "b": 8.231, "c": 8.165, "beta": 91.52}, "sites": [["Ba", "8f", 0.2419, 0.4498, 0.3106], ["Sc", "8f", 0.0325, 0.2365, 0.0173], ["O", "4a", 0, 0, 0], ["O", "4c", 0.25, 0.25, 0], ["O", "4e", 0, 0.2841, 0.25], ["O", "8f", 0.1217, 0.3466, 0.5947]], "relaxed_in": "r²SCAN", "starting_structure": "a calculated one from the Materials Project"}, "values": {"electron_mass_mₑ": 0.68, "electron_masses_by_direction_mₑ": {"at 21° from c": 0.4, "along b": 0.99, "at 19° from [101]": 1.1}, "electron_density_of_states_mass_mₑ": 0.73, "effective_density_of_conduction_states_at_300_K_per_cm3": 1.6e+19, "conduction_bottom_at": "Γ", "distance_to_the_next_conduction_band_eV": 0.56, "hole_mass_mₑ": 3.4, "hole_masses_by_direction_mₑ": {"at 5° from [10−1]": 1.6, "at 3° from [101]": 5.1, "along b": 21}, "hole_density_of_states_mass_mₑ": 6.2, "effective_density_of_valence_states_at_300_K_per_cm3": 3.9e+20, "valence_top_at": "near k = (0, 0.67, 0)", "distance_to_the_next_valence_band_eV": 0.03}, "ground_state": {"method": "r²SCAN", "program": "dft", "energy_above_hull_meV_per_atom": 145, "magnetic_order": "none"}, "notes_on_the_results": {"notes": ["The remaining notes are on the crystal's structure and ground state.", "Another structure of this formula, one from the Materials Project in space group Pbam, lies 127 meV per atom below the crystal."]}, "run_times": {"this_property": ["r²SCAN single point with band energies, 5 runs (18 atoms, 32 k-points): from 11 s (bands at 57 k-points) to 30 s (bands at 320 k-points) on 16 vCPUs (AMD EPYC), summing to 1.8 min.", "r²SCAN single point with band energies (18 atoms, 32 k-points, bands at 1 k-point): 11 s on 4 vCPUs (AMD EPYC).", "BoltzTraP2, band interpolation and Boltzmann transport (18 atoms, 5 bands, 575 irreducible k-points): 6 s on 4 vCPUs (AMD EPYC).", "Together these used 30 vCPU-minutes."]}}